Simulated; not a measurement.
{"formula": "TaMoIr2", "space_group": "I4/mmm", "property": "relaxed structure and formation energy", "method": {"name": "r²SCAN", "program": "dft", "known_error": "On alloys and other crystals with few anions or none in our tests, it missed measured formation enthalpies by 0.05 eV per atom and volumes by 1.5% on average. Its competing phases and elements may have used any of our builds. Put on one zero, their energies agreed within 0.13 meV per atom in nine of ten, but about one magnetic run in fifty ended in another state."}, "notes": ["A learned potential took the relaxation's first steps, and DFT finished it. No distortion of lower symmetry was looked for, except any that an order of spins or orbitals brings, so the crystal may be unstable against one.", "The values with spin–orbit coupling rest on a further run, with no atom moved. All the others leave it out.", "The hull is built from a list of measured and predicted phases of these elements, in the same method. Most of those were relaxed by a learned potential and then loosely by DFT, which in a few left the potential's cell as it was.", "In our tests the cohesive energies of 22 transition metals missed by 0.4 eV per atom on average, and a compound carries its elements' errors in proportion.", "The states at the Fermi level are averaged over about 0.1 eV.", "The formation energy is relative to bcc Ta, bcc Mo and fcc Ir.", "Our list of phases has no other structure of this formula, so none was compared."], "structure": {"cell": {"a": 3.961, "c": 7.786}, "sites": [["Ta", "2a", 0, 0, 0], ["Mo", "2b", 0, 0, 0.5], ["Ir", "4d", 0, 0.5, 0.25]], "relaxed_in": "r²SCAN", "before_relaxation": {"source": "a calculated one from the Alexandria database", "space_group": "I4/mmm", "cell": {"a": 3.978, "c": 7.863}, "sites": [["Ta", "2a", 0, 0, 0], ["Mo", "2b", 0, 0, 0.5], ["Ir", "4d", 0, 0.5, 0.25]]}}, "values": {"formation_energy_eV_per_atom": -0.494, "energy_above_hull_meV_per_atom": 55, "cohesive_energy_eV_per_atom": 7.45, "band_gap_eV": 0.0, "states_at_fermi_level_per_eV_per_atom": 0.69, "unenhanced_sommerfeld_coefficient_mJ_per_K2_per_mol_of_atoms": 1.64, "density_g_per_cm3": 17.98, "volume_Å3_per_atom": 15.27, "magnetic_order": "none", "formation_energy_with_spin_orbit_eV_per_atom": -0.495, "band_gap_with_spin_orbit_eV": 0.0, "states_at_fermi_level_with_spin_orbit_per_eV_per_atom": 0.72, "dimensions_of_bonding": 3, "is_polar": false, "nearest_neighbours_Å": {"Mo–Ir": 2.78, "Ta–Ir": 2.78}, "neighbours": {"Ta": "8 Ir at 2.78 Å and 4 Mo at 2.80 Å [cuboctahedron]", "Mo": "8 Ir at 2.78 Å and 4 Ta at 2.80 Å [cuboctahedron]", "Ir": "4 Ta at 2.78 Å, 4 Mo at 2.78 Å and 4 Ir at 2.80 Å [cuboctahedron]"}, "shortest_distances_of_other_pairs_Å": {"Ta–Ta": 3.96, "Mo–Mo": 3.96}, "lowest_mixture_of_other_formulas": [{"formula": "TaIr3", "space_group": "Pm-3m", "share_of_atoms": 0.654, "formation_energy_eV_per_atom": -0.751, "structure_is_from": "the Materials Project"}, {"formula": "TaMo4", "space_group": "I4/mmm", "share_of_atoms": 0.288, "formation_energy_eV_per_atom": -0.115, "structure_is_from": "Alexandria"}, {"formula": "Ta3Mo2Ir", "space_group": "Cmmm", "share_of_atoms": 0.058, "formation_energy_eV_per_atom": -0.417, "structure_is_by_analogy": true}], "energy_above_that_mixture_meV_per_atom": 55}, "notes_on_the_results": {"notes": ["No lower state came from starting with parallel or opposed spins."]}, "run_times": {"relaxation_and_ground_state": ["The learned potential PET-MAD, first guess at the structure, which DFT may not use (4 atoms): 13 s on 4 vCPUs (Intel Xeon).", "r²SCAN single point, 8 runs: from 5 s (4 atoms, 128 k-points, spin-polarised) to 33 s (8 atoms, 300 k-points, spin-polarised, light settings) on 4 vCPUs (Intel Xeon), summing to 99 s.", "r²SCAN relaxation (4 atoms, 600 k-points, 5 steps): 17 s on 4 vCPUs (Intel Xeon).", "r²SCAN relaxation (4 atoms, 3,456 k-points, 4 steps): 5 s on 16 vCPUs (AMD EPYC).", "r²SCAN single point with band energies (4 atoms, 800 k-points, bands at 301 k-points): 14 s on 4 vCPUs (Intel Xeon).", "r²SCAN single point with density of states (4 atoms, 15×15×15 k-mesh): 14 s on 4 vCPUs (Intel Xeon).", "r²SCAN+SOC single point with density of states (4 atoms, 15×15×15 k-mesh): 12 s on 16 vCPUs (AMD EPYC).", "Together these used 15 vCPU-minutes."]}}